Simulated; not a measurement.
{"formula": "Rb6OsF12", "space_group": "R-3", "property": "electric field gradients and quadrupole couplings", "method": {"name": "r²SCAN", "program": "dft", "known_error": "These runs use the DFT code's usual PAW data, as the ground state did."}, "notes": ["The gradients are for atoms at rest. Vzz is the tensor's principal value of largest size. A coupling is the size of eQVzz/h, for the isotope's tabulated quadrupole moment Q (Stone, IAEA, INDC(NDS)-0833, 2021). A site's number counts its element's sites in the structure's order.", "Spin–orbit coupling is left out, which can move the gradients at and beside Os. In our tests it moved some heavy elements' by next to nothing, and Bi's in Bi₂Se₃ by over half.", "We haven't compared a gradient at Os with measurement, so the known error doesn't cover it.", "The gradients are those of the magnetic state, whose order, uneven filling of the orbitals or slight distortion can give a site a gradient or an asymmetry that the structure's symmetry forbids. Where it makes a site's atoms differ, the largest is given. An NQR line leaves out the hyperfine field of that order, which would split it.", "The gradient at Os depends on how its open d shell is filled, which spin–orbit coupling, left out here, can change. In our tests on four salts of Fe with nearly degenerate d orbitals, the splittings were mostly 1.6 to 3 times too large.", "The remaining notes are on the crystal's structure and ground state.", "The magnetic orders were compared without spin–orbit coupling, which is strong on Os, and can change which is lowest.", "r²SCAN can choose the wrong magnetic order, or give one to a crystal that really has none."], "caution": "The crystal's structure or ground state is in some doubt; see the notes after the results.", "values": {"sites": {"Rb": {"Vzz_1e21_V_per_m2": -6.53, "asymmetry": 0.58, "isotope": "87Rb", "quadrupole_coupling_size_MHz": 21.1, "highest_NQR_line_MHz": 11.1}, "Os": {"Vzz_1e21_V_per_m2": 1.47, "asymmetry": 0.0, "Vzz_axis": "along c", "isotope": "189Os", "quadrupole_coupling_size_MHz": 30.5, "highest_NQR_line_MHz": 15.3}, "F1": {"Vzz_1e21_V_per_m2": 13.8, "asymmetry": 0.02}, "F2": {"Vzz_1e21_V_per_m2": 7.62, "asymmetry": 0.05}}}, "structure": {"cell": {"a": 12.04, "c": 11.048}, "sites": [["Rb", "18f", 0.027, 0.2351, 0.6434], ["Os", "3a", 0, 0, 0], ["F", "18f", 0.0201, 0.1379, 0.9023], ["F", "18f", 0.0207, 0.2266, 0.3959]], "relaxed_in": "r²SCAN", "starting_structure": "a calculated one from the Alexandria database"}, "ground_state": {"method": "r²SCAN", "program": "dft", "energy_above_hull_meV_per_atom": 89, "magnetic_order": "ferromagnetic", "kind_of_order_is_decided_in_this_method": false}, "notes_on_the_results": {"notes": ["By Löwdin's projections in the DFT code, Os's d orbitals hold 5.34 electrons, and dxy + dx²−y² − (dxz + dyz)/2 − dz² is −0.01, with z along the axis of Vzz. These counts move charge from anions to cations, so they compare only between sites with like neighbours, and to about 0.03 electron. A positive imbalance makes Vzz more positive, but uneven p orbitals, which aren't counted, often outweigh it.", "The remaining notes are on the crystal's structure and ground state.", "The magnetic order is undecided, since the lowest states are too close to rank with confidence. The spins lie 7.9 Å or more apart and hardly couple, so they would be paramagnetic at all but the lowest temperatures.", "The Os ions lie on a symmetry axis and, by a rough count from the net moment, may have their d level partly filled. Uniform strains that split it led to no clearly lower state, but no run started from a Jahn–Teller distortion that alternates from ion to ion. So r²SCAN could have missed a gap that needs such a distortion, or an order of the orbitals or charges.", "Without a U, the gap in r²SCAN of a compound with moments on an open d shell can be several times too narrow."]}, "run_times": {"this_property": ["r²SCAN single point with electric field gradients, 2 runs (19 atoms, 8×8×8 k-mesh, spin-polarised): 60 s to 3.0 min each on 16 vCPUs (Intel Xeon).", "r²SCAN single point with electric field gradients on a coarser k-mesh as a check, 2 runs (19 atoms, 176 k-points, spin-polarised): 2.1 to 2.6 min each on 4 vCPUs (Intel Xeon).", "r²SCAN single point (19 atoms, 224 k-points, spin-polarised): 97 s on 16 vCPUs (Intel Xeon).", "Together these used 1.8 vCPU-hours."]}}